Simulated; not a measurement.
{"formula": "TaRhIr", "space_group": "P6_3/mmc", "property": "orbital make-up of the electronic states", "method": {"name": "r²SCAN, with Löwdin's projections of the states", "program": "our DFT code", "known_error": "In our tests on 61 crystals, our DFT code and VASP agreed within 0.05 eV on a centre and 1 point on a share nine times in ten, but another choice of orbitals often changes a share by 10 to 60% of itself, and typically moves a centre by 0.1 eV, or by 0.3 for an early metal's d and 0.7 for a metal's p."}, "notes": ["Our DFT code projects the states on free atoms' orbitals, made orthogonal by Löwdin's method, and our own script averages over energy, so counts and shares are approximate.", "A shell's centre is the mean energy of the middle 80% of its filled states, over all its element's atoms, and its marks are the means around their 10% and 90% points. Its count includes its share of the bonds, so a formally empty shell has one too.", "Energies are from the Fermi level, and states are counted down to −12 eV, or −17 for Ta 5d. A shell may have gaps between its marks, so its centre is a mean and needn't be a level. Weight in a distant band can pull a mark far out, and the centre too.", "Densities of states are of both spins, and are converged to about 5%, except beside narrow peaks and in dips. Those at the Fermi level are averaged over about 0.1 eV, so beside a steep edge they take in its tail.", "The rest of the states lies in shells that aren't named, such as most elements' outer s, or in no orbital, as between the atoms. Most metals' empty p shells aren't projected on, so their neighbours' counts and shares take in part of that weight.", "These states are calculated without spin–orbit coupling, which would split Ir 5d and Ta 5d."], "values": {"filled_shells": {"Ta 5d": {"electrons_per_atom": 3.8, "centre_eV": -3.62, "lower_mark_eV": -6.1, "upper_mark_eV": -1.0}, "Rh 4d": {"electrons_per_atom": 8.2, "centre_eV": -3.51, "lower_mark_eV": -5.8, "upper_mark_eV": -1.5}, "Ir 5d": {"electrons_per_atom": 7.9, "centre_eV": -3.5, "lower_mark_eV": -5.8, "upper_mark_eV": -1.3}}, "states_at_the_fermi_level_per_eV_per_atom": 0.65, "mean_states_per_eV_per_atom_in_ranges_from_the_fermi_level": {"−1.5 to 0 eV": 0.56, "−0.3 to 0 eV": 0.58, "0 to 0.3 eV": 0.74, "0 to 1.5 eV": 0.69}, "shares_at_the_fermi_level_percent": {"Ir 5d": 39, "Rh 4d": 27, "Ta 5d": 23, "the rest": 11}, "states_at_the_fermi_level_per_eV_per_atom_of_its_element": {"Ta 5d": 0.44, "Rh 4d": 0.53, "Ir 5d": 0.75}}, "structure": {"cell": {"a": 4.391, "c": 5.454}, "sites": [["Ta", "2c", "1/3", "2/3", 0.25], ["Rh", "2d", "1/3", "2/3", 0.75], ["Ir", "2a", 0, 0, 0]], "relaxed_in": "r²SCAN", "starting_structure": "a calculated one from the Alexandria database"}, "ground_state": {"method": "r²SCAN", "program": "our DFT code", "energy_above_hull_meV_per_atom": 82, "magnetic_order": "none"}, "notes_on_the_results": {"notes": ["Within 1.5 eV of the Fermi level the density of states, per eV and atom and averaged over about 0.1 eV, is highest (1.24) at the lower end of that range. Within 1.5 eV of the Fermi level it is lowest (0.17) at +0.60 eV."]}, "run_times": {"this_property": ["Our DFT code, r²SCAN single point with density of states (6 atoms, 567 k-points, 3,468-point k-mesh for the density of states): 25 s on 4 vCPUs (Intel Xeon)."]}}